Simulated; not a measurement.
{"formula": "Tl2BaSnSe4", "space_group": "I-42m", "property": "spin–orbit splittings at the band edges", "method": {"name": "r²SCAN with spin–orbit coupling", "program": "dft", "known_error": "In our tests on 11 semiconductors with no atom heavier than tellurium, r²SCAN's split-off energies were typically 5% under the measured ones (in Carrier and Wei, arXiv:cond-mat/0403409), while its gaps are usually too narrow, and its spin splittings have had only one test against measurement (Sakano et al., arXiv:1205.3005)."}, "notes": ["The bands, and so the gap, were made self-consistent with spin–orbit coupling, with no atom moved.", "Coordinates of k are in the reciprocal axes of the conventional cell.", "The remaining notes are on the crystal's structure and ground state.", "Without spin–orbit coupling, a narrow gap in r²SCAN+rVV10 of a compound of Sb, Te, Hg or Tl can be too wide as well as too narrow.", "With spin–orbit coupling a gap in r²SCAN+rVV10 is usually too narrow, so it needn't be nearer the real one than the gap without."], "structure": {"cell": {"a": 7.812, "c": 7.887}, "sites": [["Tl", "4c", 0, 0.5, 0], ["Ba", "2a", 0, 0, 0], ["Sn", "2b", 0, 0, 0.5], ["Se", "8i", 0.1891, 0.1891, 0.3116]], "relaxed_in": "r²SCAN+rVV10", "starting_structure": "a calculated one, made by putting other elements into a structure from the Materials Project or the Crystallography Open Database and relaxing it with the learned potential PET-OMat"}, "values": {"r²SCAN_gap_without_the_coupling_eV": 1.12, "r²SCAN_gap_with_the_coupling_eV": 0.96, "valence_top_at": "zone-boundary point k = (0, 0, 1)", "conduction_bottom_at": "near k = (0.08, 0, 0.79)", "valence_spin_splitting_meV": 0, "valence_spin_splitting_coefficient_α_eV_Å": "under 0.05", "conduction_spin_splitting_meV": 120}, "ground_state": {"method": "r²SCAN+rVV10", "program": "dft", "energy_above_hull_meV_per_atom": 12, "magnetic_order": "none"}, "notes_on_the_results": {"notes": ["Without the coupling, neither edge is a threefold level that lies clear of the other bands, so no split-off energy is given.", "Spins at the valence edge: the band's two branches lie within 1 meV of each other. Near the zone-boundary point k = (0, 0, 1) they have no splitting that is linear in k, or one with a coefficient under 0.05 eV Å. The fit gives about 0.016, which is too small to be resolved here.", "Spins at the conduction edge: the band's two branches lie 117 meV apart. The edge lies 0.179 Å⁻¹ from the zone-boundary point k = (0, 0, 1), where time reversal makes them meet, and 175 meV lower than the band there. That is more than the splitting, so the edge has been moved by something else, and no linear coefficient describes it. Close to that point the band's branches part by 2αk, with α of 1.08 eV Å across [0 0 1] and next to nothing along it, which doesn't count as the edge's."]}, "run_times": {"this_property": ["r²SCAN single point, 2 runs (8 atoms): 7 s (32 k-points) and 14 s (192 k-points) on 4 vCPUs.", "r²SCAN single point with band energies, 5 runs (8 atoms, 32 k-points): from 11 s (bands at 10 k-points) to 17 s (bands at 35 k-points) on 4 vCPUs, summing to 67 s.", "r²SCAN+SOC single point with band energies (8 atoms, 32 k-points, with a search for the band edges over many further k-points): 24 s on 16 vCPUs (AMD EPYC).", "Together these used 12 vCPU-minutes."]}}